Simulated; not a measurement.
{"formula": "NaClO4", "space_group": "Pnma", "property": "elastic stiffness", "method": {"name": "r²SCAN, from the stresses under small strains with the atoms relaxed, at 0 K", "program": "dft", "known_error": "In our tests of r²SCAN on semiconductors and insulators without moments, the bulk modulus was typically 6% from the measured one (167 crystals), and the shear modulus 4%, mostly too high (57)."}, "notes": ["The remaining notes are on the crystal's structure and ground state.", "A real form can lie above another if it is made at high pressure or temperature. DFT can also misrank two forms, as r²SCAN puts rutile above anatase, and hcp Co above bcc.", "The gap in r²SCAN is typically 20 to 30% too narrow, by our tests."], "caution": "Some of these results are doubtful; see the notes after them.", "structure": {"cell": {"a": 7.759, "b": 5.467, "c": 7.193}, "sites": [["Na", "4c", 0.2064, 0.25, 0.2074], ["Cl", "4c", 0.0448, 0.25, 0.6765], ["O", "4c", 0.1945, 0.25, 0.5567], ["O", "4c", 0.3888, 0.25, 0.9319], ["O", "8d", 0.0486, 0.0329, 0.7931]], "relaxed_in": "r²SCAN", "starting_structure": "a calculated one from the Materials Project"}, "values": {"bulk_modulus_GPa": null, "shear_modulus_GPa": null, "young_modulus_GPa": null, "poisson_ratio": null, "elastically_stable": null, "elastic_constants_GPa": null, "density_g_per_cm3": 2.67}, "measured": ["Measured on NaClO4 (orthorhombic, Cmcm): density 2.499 g/cm³ (293 K).", "Measured on NaClO4 (phase not stated): density 2.499 g/cm³ (orthorhombic).", "Measured on NaClO4 (Cmcm): density 2.52 g/cm³ (298 K)."], "ground_state": {"method": "r²SCAN", "program": "dft", "energy_above_hull_meV_per_atom": 83, "magnetic_order": "none"}, "notes_on_the_results": {"notes": ["A strain of about 1% moves atoms by up to 0.22 Å, too far for the stresses to be taken as linear in it, so there are no reliable elastic constants. The crystal is very soft along that motion, or unstable. Atoms of the site O3, counting that element's sites in the structure's order, move furthest, one of them roughly along a, under the strain ε₁ = −1%, ε₄ = −1.5% (x along a and y in the plane of a and b).", "A linear fit to the stresses all the same gives, in GPa, C₁₁ = 49.3, C₁₂ = 19.1, C₁₃ = 16.1, C₂₂ = 44.6, C₂₃ = 6.6, C₃₃ = 21.1, C₄₄ = −1.3, C₅₅ = 8.4, C₆₆ = 13.3 (atoms relaxed under strains of about 1%, x along a and y in the plane of a and b). By those the crystal would be mechanically unstable, but such a fit can't show that it is. These numbers may be far off, and don't count as results.", "The remaining notes are on the crystal's structure and ground state.", "Another structure of this formula, a measured one (COD 8103733) in space group Cmcm, lies 17 meV per atom below the crystal."]}, "run_times": {"this_property": ["r²SCAN relaxation in a fixed cell for the elastic constants, 6 runs (24 atoms, 72 k-points): from 11 s (5 steps) to 29 s (6 steps) on 16 vCPUs, summing to 1.8 min."]}}